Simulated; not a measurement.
{"step": "SiCl* + H* → HCl* + Si*", "covered_by": "O*, 18 in the cell, or 14.5 a nm²", "face": "tetragonal WSi₂(112)", "about": "Part of a network of reactions for the thermal atomic layer deposition of WSi2 on itself. The slab was cut from the crystal at rev-vdW-DF2's lattice (a = 3.226, c = 7.858 Å), and is 8.4 Å thick, with its lowest 57% of atoms held and Si outermost. In rev-vdW-DF2 it had the lowest surface energy of 19 endings of 9 low-index faces that aren't polar, each in its smallest cell, at chemical potentials midway between those of the film's equilibria with its two neighbouring solids. In rev-vdW-DF2's tests of this slab with Cl, CO and an adatom, a finer k-mesh than the energies' moved an energy of adsorption by up to 0.005 eV (0.3%), a wider cell (where the site was the same) by 0.04 eV (2.4%), and more held layers by 0.09 eV (5.5%), where the percentages are of those energies' mean size. Its outer atoms shift off their symmetric places, in patterns that lie within 0.02 eV a cell of one another. The film is taken to be this form of the crystal, though it may grow in another, or be amorphous.", "method": "Plane-wave PAW DFT in our DFT code. rev-vdW-DF2 made the structures and vibrations, from starts that learned potentials proposed, and r²SCAN+rVV10, optB88-vdW and RPBE are single points on those structures. optB88-vdW is close kin to rev-vdW-DF2, so their agreement shows little. RPBE has no dispersion, so it binds large fragments too weakly, to the slab and to each other. A star marks what is adsorbed. Energies are electronic, with no zero-point energy unless they say so. PET-MAD ran with D3 dispersion. The slab is W24Si60, with its lowest 48 atoms held, in a cell of 1.24 nm² by 25 Å, with a dipole correction. Its k-mesh is 2×2 shifted for structures and 3×3 for energies, which are extrapolated from a Gaussian smearing of 0.2 eV. Each energy had a search for lower electronic states. rev-vdW-DF2's also tested for a magnet, and the other methods have spin only where it found one. In a bond or a structure the slab's atoms are marked (s) and the layer's (l), and z is from the slab's highest atom under the layer alone. Atoms count as bonded within 1.22 times the sum of their covalent radii plus 0.1 Å, and hollows of different stacking aren't told apart. Wavenumbers are with the slab held still, so by the reduced mass the stretch of a bond to one of its atoms is too low, by up to about half where that atom is much the lighter. The layer is held still too, so the stretch of a heavy atom's bond to one of its light atoms can be several times too low. The layer's copies are spectators, and whatever the equation names is added to them. Every structure has that same count, which stay whole on the slab but are arranged anew, and its energy is taken against the layer alone, as its own search arranged it, which needn't be the lowest way. What is added can squeeze the spectators into the rest of a small cell, which can cost more than on a wide face at this coverage. Only a metal atom that is added, bare or in a complex, may bond to spectators, and not if one of its ligands is their like. Any other bond to one counts as another species, and so as another step. Whether such a layer would form, or last at a process's temperature, isn't tested here. Each reactant and product is at its lowest found, in a cell of its own with the whole layer.", "the_layer_alone_in_rev-vdW-DF2": {"copies_by_their_bonds": {"O to 2 Si": 12, "O to 1 Si and 1 W": 3, "O to 2 Si and 1 W": 3}, "copies_under_a_slab_atom": 3, "it_rebuilds_the_face": "It moves atoms of the slab by up to about 1.5 Å."}, "search": "The learned potential PET-MAD began 18 scans and 40 guesses with the bonds half made, tried tops in 112 further arrangements of the spectators, and refined the lowest. A further search put DFT's top on the clean face among the spectators. DFT tried only the lowest few paths, and a lower one may exist. Moves between sites, of the spectators too, are taken to be faster than the step.", "known_errors": ["Against 15 barriers of small molecules on Ru, Rh, Ir and NiAl, derived from measurements (three are those of functionals that match molecular beams, one of them RPBE), the mean absolute error was 0.41 eV (46% of the mean size) in rev-vdW-DF2, 0.50 (55%) in r²SCAN+rVV10, 0.35 (39%) in optB88-vdW and 0.16 (18%) in RPBE. On average rev-vdW-DF2 put the 7 from the gas 0.56 eV (77%) too low, the 5 splittings on the surface 0.29 eV (31%) too low and the 3 recombinations 0.28 eV (22%) too high. In rev-vdW-DF2, 29 differences between them of over 0.2 eV (0.87 on average) were 58% off, and 86% had the right sign. So rev-vdW-DF2 missed our pass mark (0.2 eV and 25%, with differences under 50% off and 85% right in sign). RPBE met it. Trends between faces are barely tested. No measured case had a halogen, a precursor or a large ligand, or was on Mo or a silicide.", "That check is of clean faces. Among spectators only two values were checked, water's binding among O on Ru and CO's barrier to burning among O on Rh (with 0.44 of a layer, against the measured 0.5), and the mean absolute error was 0.18 eV (20% of the mean size) in rev-vdW-DF2, 0.33 (37%) in r²SCAN+rVV10, 0.18 (21%) in optB88-vdW and 0.27 (30%) in RPBE. These are too few for a pass.", "A lower arrangement may exist. A fragment that is no step's reactant has seldom had such a start.", "Of 161 random states and tops on covered faces, a search twice as long from another seed found one lower by over 0.1 eV for 29 (18%), by 1.12 eV at most, and only a higher one for 25. It found one for 1 of the 2 that had none.", "In 14 random cases with no spin in the narrower cells, VASP's r²SCAN+rVV10 gave the saddles' heights over their two ends within 0.008 eV of this program's on average (1.0% of their mean size), and 0.04 eV at worst."], "outcome": "The top is a saddle that was converged on DFT's forces, with a negative curvature along its mode. DFT relaxations from its two sides gave the structures before and after it. Those could stop at 0.05 eV/Å, so either may be a shelf and no true minimum.", "top_above_the_reactants_eV": {"covered": {"rev-vdW-DF2": 2.51, "r²SCAN+rVV10": 3.06, "optB88-vdW": 2.21, "RPBE": 2.57, "range": "0.85 eV, 33% of their mean size (0.85 eV without RPBE)"}, "clean": {"rev-vdW-DF2": 1.53, "r²SCAN+rVV10": 1.88, "optB88-vdW": 1.62, "RPBE": 1.54}}, "rise_of_the_top_from_the_clean_face_eV": {"rev-vdW-DF2": 1.72, "r²SCAN+rVV10": 1.64, "optB88-vdW": 1.74, "RPBE": 2.27, "range": "0.63 eV, 34% of their mean size (0.10 eV without RPBE)", "signs": "agree"}, "rates": {"about": "By transition-state theory, at kT/h over the highest in free energy of the top and the two sides, with no tunnelling, diffusion or count of equivalent paths. Where two fragments meet, a constant is per site, and is to be multiplied by both coverages. The adsorbate's atoms vibrate harmonically on a rigid slab, with imaginary modes and those under 50 cm⁻¹ raised to that, which understates the entropy of what is loosely bound. They leave out the layer's own vibrations and the entropy of its arrangements. The products apart have no energy here, so no rise to them is counted.", "°C": [200, 300, 400], "forward": {"rev-vdW-DF2_zero_point_change_to_the_top_eV": -0.08, "rev-vdW-DF2_prefactor_over_the_top_at_300_°C_per_s": "8.3e+12", "log10_rate_constant_per_s": {"rev-vdW-DF2": [-13.0, -8.5, -5.3], "r²SCAN+rVV10": [-18.9, -13.3, -9.4], "optB88-vdW": [-9.9, -5.9, -3.0], "RPBE": [-13.7, -9.0, -5.7], "range": [9.0, 7.4, 6.4], "range_without_RPBE": [9.0, 7.4, 6.4]}}}, "in_rev-vdW-DF2": {"apart": {"SiCl*": "Si to 3 Si and 1 W", "H*": "H to 1 W", "Si*": "Si to 3 Si and 3 W"}, "along_the_path": {"before": {"eV_against_the_top_on_the_structures_mesh": -1.33, "parting_Si1–Cl2_Å": 2.1, "forming_Cl2–H3_Å": 3.19, "bonded": "Si to 3 Si; H to 1 Si"}, "top": {"eV_against_the_top_on_the_structures_mesh": 0.0, "parting_Si1–Cl2_Å": 2.81, "forming_Cl2–H3_Å": 1.49, "bonded": "Si to 3 Si; H to 1 Si"}, "after": {"eV_against_the_top_on_the_structures_mesh": -0.11, "parting_Si1–Cl2_Å": 3.66, "forming_Cl2–H3_Å": 1.3, "bonded": "Si to 3 Si and 1 W"}}, "at_the_top": {"bonds_to_the_slab_Å": {"Si1–Si(s)": [2.29, 2.38, 2.42], "H3–Si(s)": [1.84]}, "own_bonds_Å": {"Cl2–H3": 1.49}, "bader_charge_e": 0.03, "bader_charges_e": {"Si1": 0.27, "Cl2": -0.36, "H3": 0.13}, "work_function_eV": {"the_layer_alone": 6.02, "with_it": 5.86}, "wavenumbers_cm-1": "266i 37 100 190 306 351 569 673 892", "to_the_nearest_spectators_Å": ["Si1–O(l) 3.21", "Si1–O(l) 3.23", "Si1–O(l) 3.34"], "structure_Å": "Si1 0.00 0.00 0.57; Cl2 -1.79 -0.10 2.75; H3 -2.77 0.73 1.99; Si(s) 1.46 1.73 -0.16; Si(s) -1.57 -0.67 -1.14; Si(s) 1.30 -1.74 -0.17; Si(s) -3.34 1.42 0.39; O(l) -3.04 -0.06 -0.46; O(l) 0.48 3.08 -0.26; O(l) 2.67 -2.00 0.72"}}, "notes": ["HCl* stayed whole only on top of the layer, so no energy or rate is taken from the products."], "notes_on_the_results": {"doubts": ["SiCl*, with the layer, moves an atom of the slab by about 1.93 Å, so it doesn't simply lie on the face as that was cut.", "H*, with the layer, moves an atom of the slab by about 1.62 Å, so it doesn't simply lie on the face as that was cut.", "Si*, with the layer, moves an atom of the slab by about 2.03 Å, so it doesn't simply lie on the face as that was cut.", "The top, with the layer, moves an atom of the slab by about 1.89 Å, so it doesn't simply lie on the face as that was cut."]}, "run_times": ["a search for a fragment's layers with the learned potential PET-MAD (113 atoms): 4,256 s on 16 vCPUs (AMD EPYC).", "anneals by molecular dynamics, and relaxations with a learned potential, and not DFT (102 atoms): 132 s on one shared H100.", "relaxations with a learned potential, and not DFT (102 atoms): 3 s on one shared H100.", "rev-vdW-DF2 relaxation of a slab in our DFT code, 4 runs (102 atoms): 80 to 135 s each on 16 vCPUs (AMD EPYC).", "rev-vdW-DF2 single point on a slab in our DFT code, with a search for lower electronic states, 3 runs (102 to 105 atoms): 31 to 380 s each on 16 vCPUs (AMD EPYC, Intel Xeon).", "a search for a fragment's poses with the learned potential PET-MAD (86 atoms): 161 s on 16 vCPUs (AMD EPYC).", "a search for a step's saddles with the learned potential PET-MAD, 3 runs (87 to 105 atoms): 1,224 to 2,918 s each on 16 vCPUs (AMD EPYC).", "a search for a fragment's poses among spectators with the learned potential PET-MAD (104 atoms): 1,263 s on 16 vCPUs (Intel Xeon).", "rev-vdW-DF2 search for a saddle and its ends in our DFT code, with the learned potential PET-MAD choosing the steps (105 atoms): 793 s on 16 vCPUs (Intel Xeon).", "r²SCAN+rVV10 single point on a slab in our DFT code, with a search for lower electronic states, 2 runs (102 to 105 atoms): 143 to 335 s each on 16 vCPUs (AMD EPYC, Intel Xeon).", "optB88-vdW single point on a slab in our DFT code, with a search for lower electronic states, 2 runs (102 to 105 atoms): 51 to 57 s each on 16 vCPUs (AMD EPYC, Intel Xeon).", "RPBE single point on a slab in our DFT code, with a search for lower electronic states, 2 runs (102 to 105 atoms): 41 to 52 s each on 16 vCPUs (AMD EPYC).", "rev-vdW-DF2 force constants of an adsorbate by finite differences in our DFT code (105 atoms): 474 s on 16 vCPUs (Intel Xeon)."]}